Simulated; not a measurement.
{"formula": "Li4Sm3DyTe8", "space_group": "R-3m", "property": "effective masses", "method": {"name": "r²SCAN+rVV10 without spin–orbit coupling or phonons, as the bare bands' conductivity masses, averaged over each edge's carriers at 300 K", "program": "Our DFT code and BoltzTraP2 26.3.1", "known_error": "We have no test with 4f electrons in the core, and in our tests against HSE06 with spin–orbit coupling, r²SCAN's mean masses were 8% off for the electrons of 12 semiconductors and 13% off for the holes of nine, which were mostly too light."}, "notes": ["A carrier's mass is the harmonic mean over directions.", "The distance to the next band is the least at one k-point, among the states within 0.1 eV of the edge.", "Spin–orbit coupling on its heavy atoms can change the masses markedly.", "Real 4f levels, which are left out, can lie within the gap, and then take the place of a band edge.", "The calculated cell is nearly 4 copies of a smaller one. That folds the bands, so the next band can be the same one, brought from another wavevector.", "The remaining notes are on the crystal's structure and ground state.", "Sm and Dy are calculated as trivalent, with their 4f electrons held in the core, so those moments and levels are left out. Their PAW files are pslibrary's, regenerated with an added f projector that was set by agreement with VASP.", "Sm's empty 4f level may really lie below the conduction band, and narrow the gap.", "Without spin–orbit coupling, a narrow gap in r²SCAN+rVV10 of a compound of Sb, Te, Hg or Tl can be too wide as well as too narrow.", "With spin–orbit coupling a gap in r²SCAN+rVV10 is usually too narrow, so it needn't be nearer the real one than the gap without.", "The ground state's values with spin–orbit coupling are our DFT code's without it, plus the changes that VASP finds in r²SCAN, since our DFT code can't add it with our PAW files that hold 4f electrons in the core."], "caution": "The crystal's structure or ground state is in some doubt; see the notes after the results.", "structure": {"cell": {"a": 8.742, "c": 21.112}, "sites": [["Li", "3a", 0, 0, 0], ["Li", "9e", 0.5, 0, 0], ["Sm", "9d", 0.5, 0, 0.5], ["Dy", "3b", 0, 0, 0.5], ["Te", "6c", 0, 0, 0.2533], ["Te", "18h", 0.1645, 0.8355, 0.5858]], "relaxed_in": "r²SCAN+rVV10", "starting_structure": "a calculated one from the Alexandria database"}, "values": {"electron_mass_mₑ": 0.43, "electron_masses_by_direction_mₑ": {"in the ab plane": 0.4, "along c": 0.5}, "electron_density_of_states_mass_mₑ": 0.78, "effective_density_of_conduction_states_at_300_K_per_cm3": 1.7e+19, "distance_to_the_next_conduction_band_eV": 0.01, "hole_mass_mₑ": 0.54, "hole_masses_by_direction_mₑ": {"in the ab plane": 1.4, "along c": 0.25}, "hole_density_of_states_mass_mₑ": 1.2, "effective_density_of_valence_states_at_300_K_per_cm3": 3.3e+19, "distance_to_the_next_valence_band_eV": 0.02}, "ground_state": {"method": "r²SCAN+rVV10", "program": "our DFT code", "energy_above_hull_meV_per_atom": 1, "magnetic_order_without_4f_moments": "none"}, "notes_on_the_results": {"notes": ["The remaining notes are on the crystal's structure and ground state.", "The ground state's band edges weren't searched for again with spin–orbit coupling, so its gap with that may be too wide."]}, "run_times": {"this_property": ["Our DFT code, r²SCAN+rVV10 single point with band energies, 6 runs (16 atoms, 3×3×3 k-mesh): from 5 s (bands at 19 k-points) to 59 s (bands at 320 k-points) on 16 vCPUs, summing to 3.0 min.", "BoltzTraP2, band interpolation and Boltzmann transport (16 atoms, 6 bands, 603 irreducible k-points): 12 s on 4 vCPUs (Intel Xeon).", "Together these used 49 vCPU-minutes."]}}